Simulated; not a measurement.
{"formula": "Rb2CuHgCl5", "space_group": "Cmc2_1", "property": "electric field gradients and quadrupole couplings", "method": {"name": "r²SCAN+rVV10", "program": "dft", "known_error": "These runs use's own PAW data, which differ from the ground state's."}, "notes": ["The gradients are for atoms at rest. Vzz is the tensor's principal value of largest size. A coupling is the size of eQVzz/h, for the isotope's tabulated quadrupole moment Q (Stone, IAEA, INDC(NDS)-0833, 2021). A site's number counts its element's sites in the structure's order.", "Spin–orbit coupling is left out, which can move the gradients at and beside Hg. In our tests it moved some heavy elements' by next to nothing, and Bi's in Bi₂Se₃ by over half.", "We haven't compared a gradient at Hg with measurement, so the known error doesn't cover it.", "The remaining notes are on the crystal's structure and ground state.", "r²SCAN binds monovalent Cu in halides too weakly against divalent Cu and the metal, by 0.3 to 0.5 eV for each Cu atom in our tests against measurement. So it makes the real CuCl, CuBr and CuI unstable, and halides with less Cu too stable.", "r²SCAN+rVV10 puts Cu's and Ag's filled d levels too high, so such a compound's gap is typically 1 to 2 eV too narrow, and can close."], "caution": "Some of these results are doubtful; see the notes after them.", "structure": {"cell": {"a": 4.127, "b": 18.187, "c": 13.067}, "sites": [["Rb", "4a", 0, 0.1141, 0], ["Rb", "4a", 0, 0.132, 0.3761], ["Cu", "4a", 0, 0.4448, 0.2674], ["Hg", "4a", 0, 0.2068, 0.6743], ["Cl", "4a", 0, 0.0617, 0.6806], ["Cl", "4a", 0, 0.293, 0.0377], ["Cl", "4a", 0, 0.3119, 0.3195], ["Cl", "4a", 0, 0.346, 0.6866], ["Cl", "4a", 0, 0.4956, 0.9167]], "relaxed_in": "r²SCAN+rVV10", "starting_structure": "a calculated one from the Alexandria database"}, "values": {"sites": {"Rb1": {"Vzz_1e21_V_per_m2": -3.65, "asymmetry": 0.37, "isotope": "87Rb", "quadrupole_coupling_size_MHz": 11.8, "highest_NQR_line_MHz": 6.03}, "Rb2": {"Vzz_1e21_V_per_m2": 1.56, "asymmetry": 0.65, "isotope": "87Rb", "quadrupole_coupling_size_MHz": 5.05, "highest_NQR_line_MHz": 2.69}, "Cu": {"Vzz_1e21_V_per_m2": 5.26, "asymmetry": 0.44, "isotope": "63Cu", "quadrupole_coupling_size_MHz": 28.0, "highest_NQR_line_MHz": 14.4}, "Hg": {"Vzz_1e21_V_per_m2": -15.7, "asymmetry": 0.53, "Vzz_axis": "along b (towards a neighbouring Cl)", "isotope": "201Hg", "quadrupole_coupling_size_MHz": 147, "highest_NQR_line_MHz": 77.0}, "Cl1": {"Vzz_1e21_V_per_m2": -8.89, "asymmetry": 0.29, "isotope": "35Cl", "quadrupole_coupling_size_MHz": 17.6, "highest_NQR_line_MHz": 8.9}, "Cl2": {"Vzz_1e21_V_per_m2": -8.37, "asymmetry": 0.6, "isotope": "35Cl", "quadrupole_coupling_size_MHz": 16.5, "highest_NQR_line_MHz": 8.76}, "Cl3": {"Vzz_1e21_V_per_m2": 2.44, "asymmetry": 0.93, "isotope": "35Cl", "quadrupole_coupling_size_MHz": 4.83, "highest_NQR_line_MHz": 2.74}, "Cl4": {"Vzz_1e21_V_per_m2": 13.3, "asymmetry": 0.11, "isotope": "35Cl", "quadrupole_coupling_size_MHz": 26.3, "highest_NQR_line_MHz": 13.2}, "Cl5": {"Vzz_1e21_V_per_m2": 7.94, "asymmetry": 0.17, "isotope": "35Cl", "quadrupole_coupling_size_MHz": 15.7, "highest_NQR_line_MHz": 7.88}}}, "ground_state": {"method": "r²SCAN+rVV10", "program": "dft", "energy_above_hull_meV_per_atom": 33, "magnetic_order": "none"}, "notes_on_the_results": {"notes": ["Where the asymmetry is near 1, Vzz's sign and axis say little."]}, "run_times": {"this_property": ["r²SCAN+rVV10 single point with electric field gradients (18 atoms, 80 k-points): 1.8 min on 4 vCPUs (Intel Xeon)."]}}